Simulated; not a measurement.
{"formula": "PbBi2Se4", "space_group": "R-3m", "property": "one free layer's structure and bands, and the energy to peel it off the crystal", "method": {"name": "r²SCAN+rVV10, with HSE06 for the gap that is marked so", "program": "dft", "known_error": "In our tests its exfoliation energies lay within the wide scatter of measurements for three crystals and 35% under the one measurement for a fourth, the gaps of 11 monolayers were on average a fifth narrower than tunnelling spectra give on a substrate (which itself narrows them), and the ionisation energies of three dichalcogenides were within 0.15 eV of the usual values on a substrate, so that with the narrow gaps their affinities came out 0.4 to 0.6 eV too large, while wide-gap BN's ionisation energy was 1.5 eV too small. Those tests were all without HSE06."}, "notes": ["Here k is in the reciprocal vectors of the layer's cell.", "The layer's other figures leave out spin–orbit coupling.", "The shortest contact between the crystal's layers is Se–Se.", "The layer was relaxed with about 14 Å of vacuum between its images, keeping its symmetry, and wasn't tested for distortions or unstable vibrations. Its cell is converged to about 0.3% by its stress, with any steps made between relaxations in fixed cells.", "The space group and the ground state are the bulk crystal's, as are the sizes of the errors in the later notes, though their warnings about the method hold for the layer too.", "The remaining notes are on the crystal's structure and ground state.", "The ground state's two gaps alone don't show whether spin–orbit coupling has inverted the bands.", "Without spin–orbit coupling, the gap in r²SCAN+rVV10 of a compound of Pb, Bi or Po can be far wider than the real one, as it is in PbTe and Bi₂Te₃.", "With spin–orbit coupling a gap in r²SCAN+rVV10 is usually too narrow, unless the bands are inverted, so it needn't be nearer the real one than the gap without."], "caution": "Some of these results are doubtful; see the notes after them.", "values": {"exfoliation_energy_meV_per_Å2": 18.6, "exfoliation_energy_meV_per_atom": 40, "layer_band_gap_eV": 1.19, "layer_gap_is_direct": false, "layer_least_direct_gap_eV": 1.39, "layer_valence_top_at": "a point near k = (0.05, 0.03)", "layer_conduction_bottom_at": "Γ", "layer_band_gap_hse06_eV": 1.38, "layer_band_gap_with_spin_orbit_eV": 0.6, "layer_ionisation_energy_eV": 6.16, "layer_electron_affinity_eV": 4.97, "layer_magnetic_order": "none", "layer_thickness_between_outermost_nuclei_Å": 10.6, "layer_strain_when_freed_percent": -0.3, "layer_spacing_in_the_crystal_Å": 13.33, "shortest_contact_between_layers_Å": 3.67}, "structure": {"free_layer": {"layer_group_in_its_standard_setting": "p-3m1", "cell": {"a": 4.18, "b": 4.18, "gamma": 120.0}, "columns": ["element", "x", "y", "height_Å"], "atoms": [["Pb", 0.0, 0.0, 0.0], ["Bi", 0.6667, 0.3333, -3.78], ["Bi", 0.3333, 0.6667, 3.78], ["Se", 0.0, 0.0, -5.299], ["Se", 0.3333, 0.6667, -1.853], ["Se", 0.6667, 0.3333, 1.853], ["Se", 0.0, 0.0, 5.299]], "relaxed_in": "r²SCAN+rVV10"}, "bulk_crystal": {"cell": {"a": 4.193, "c": 39.977}, "sites": [["Pb", "3a", 0, 0, 0], ["Bi", "6c", 0, 0, 0.4275], ["Se", "6c", 0, 0, 0.1321], ["Se", "6c", 0, 0, 0.2872]], "relaxed_in": "r²SCAN+rVV10", "starting_structure": "a calculated one from the Materials Project"}}, "ground_state": {"method": "r²SCAN+rVV10", "program": "dft", "energy_above_hull_meV_per_atom": 1, "magnetic_order": "none"}, "notes_on_the_results": {"notes": ["Where the edges lie is less sure than the gap, since other valleys may come close.", "In HSE06, by the DFT code, at the same positions and without spin–orbit coupling, the layer's gap is 1.38 eV, indirect by 0.19 eV. The crystal's gap in HSE06 is 0.90 eV.", "In the DFT code's r²SCAN+rVV10, the layer's gap is 0.60 eV with spin–orbit coupling and 1.19 eV without. The gaps alone don't show whether it has inverted the bands."]}, "run_times": {"this_property": ["r²SCAN+rVV10 single point, 5 runs (7 atoms): from 5 s (64 k-points, cell with vacuum) to 21 s (192 k-points) on 4 vCPUs, summing to 57 s.", "r²SCAN+rVV10 single point (7 atoms, 192 k-points): 7 s on 16 vCPUs (AMD EPYC).", "r²SCAN+rVV10 relaxation in a fixed cell, 3 runs (7 atoms, 64 k-points, cell with vacuum, 5 steps): 8 to 19 s each on 4 vCPUs, summing to 39 s.", "r²SCAN+rVV10 single point, 2 runs (7 atoms, cell with vacuum): 10 s (36 k-points) and 10 s (25 k-points) on 4 vCPUs (Intel Xeon).", "r²SCAN+rVV10 single point with band energies, 5 runs (7 atoms, 36 k-points, cell with vacuum): from 18 s (bands at 33 k-points) to 28 s (bands at 54 k-points) on 4 vCPUs (Intel Xeon), summing to 1.8 min.", "r²SCAN+rVV10 single point with band energies (7 atoms, 36 k-points, bands at 69 k-points, cell with vacuum): 9 s on 16 vCPUs (AMD EPYC).", "HSE06 single point with band energies (7 atoms, 98 k-points, bands at 1 k-point, cell with vacuum): 21 s on 16 vCPUs (AMD EPYC).", "HSE06 single point with band energies (7 atoms, 100 k-points, bands at 4 k-points): 18 s on 16 vCPUs (AMD EPYC).", "r²SCAN+rVV10+SOC single point with band energies, 2 runs (7 atoms, 25 k-points, cell with vacuum): 6 s (bands at 11 k-points) and 6 s (with a search for the band edges over many further k-points) on 16 vCPUs (AMD EPYC).", "Together these used 33 vCPU-minutes."]}}